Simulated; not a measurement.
{"formula": "Mg2SnS4", "space_group": "Pnma", "property": "point defect", "of": {"defect": "Sn on S's site", "site": ["S", "8d", 0.1683, 0.5041, 0.2428]}, "method": {"name": "r²SCAN supercell at one k-point, searched from several starting structures in PBEsol, corrected for its size, and set against HSE06's band edges", "program": "VASP 6.6.1, with our DFT code for the band edges and the permittivity, and pydefect 0.10.1 for the correction"}, "notes": ["The remaining notes are on the crystal's structure and ground state.", "The gap in r²SCAN is typically 20 to 30% too narrow, by our tests."], "caution": "Some of these results are doubtful; see the notes after them.", "values": {"host_band_gap_eV": 3.24, "stable_charges": null, "transition_levels": [{"charges": "+3/+2", "above_valence_band_eV": 0.76, "below_conduction_band_eV": 2.48}, {"charges": "+2/+1", "above_valence_band_eV": null, "below_conduction_band_eV": null}, {"charges": "+1/0", "above_valence_band_eV": null, "below_conduction_band_eV": null}], "formation_energy_with_fermi_level_at_valence_band_top_eV": {"+4": -1.37, "+3": -1.38, "+2": -0.62, "+1": null, "0": 3.52}, "formation_energy_with_fermi_level_in_mid_gap_eV": null, "growth_for_these_energies": {"favours_the_defect": "most", "chemical_potentials_from_elements_at_0_K_eV": {"Sn": -0.48, "S": -0.49}, "in_equilibrium_with": ["the phases into which the crystal would decompose, in its place", "solid SnS₂ from the Materials Project", "solid Sn₂S₃ from the Materials Project"]}, "opposite_growth": {"chemical_potentials_from_elements_at_0_K_eV": {"Sn": -1.48, "S": 0.0}, "in_equilibrium_with": ["the phases into which the crystal would decompose, in its place", "elemental S", "solid SnS₂ from the Materials Project"], "adds_to_formation_energy_eV": 1.48}, "unpaired_electrons": {"+3": 1, "+2": 0, "+1": 1, "0": 0}}, "structure": {"cell": {"a": 13.011, "b": 7.541, "c": 6.242}, "sites": [["Mg", "4a", 0, 0, 0], ["Mg", "4c", 0.2306, 0.25, 0.4987], ["Sn", "4c", 0.41, 0.25, 0.9247], ["S", "4c", 0.0752, 0.25, 0.7511], ["S", "4c", 0.4078, 0.25, 0.3036], ["S", "8d", 0.1683, 0.5041, 0.2428]], "relaxed_in": "r²SCAN", "starting_structure": "a calculated one from the Materials Project"}, "ground_state": {"method": "r²SCAN", "program": "our DFT code", "energy_above_hull_meV_per_atom": 10, "magnetic_order": "none"}, "notes_on_the_results": {"notes": ["Charges from +4 to −2 were calculated, in a supercell of 56 atoms whose images lie 9.8 Å apart. There, at one mean-value k-point, away from Γ, VASP relaxed 24 defect structures with PBEsol, and then, with r²SCAN, the best at each charge that the defect held. A relaxation stops, often at its first step in the second functional, once it is predicted to gain under 4 meV more in the first or 8 meV in the second, and that gain is counted. One that runs out of steps may have up to 50 meV left. The size correction (after Kumagai and Oba) uses a static permittivity of 9.5 to 10.8 by axis. Of three sites it is on the one that is lowest at a charge of −2, by 0.50 and 2.00 eV in PBEsol. Its other charges were started only there, and on another site its levels may differ.", "Aligned by the mean electrostatic potential, HSE06's valence-band top lies 0.42 eV below r²SCAN's, and its conduction-band bottom 0.14 eV above r²SCAN's, whose gap is 2.69 eV with the supercell's settings. These values leave out spin–orbit coupling, which hardly changes the ground state's gap. Unless it is said below, a deep level stays put while those edges move, so its depth changes by that edge's shift.", "The charges' crossing (+2/0) lies 2.07 eV above the valence-band top.", "At a charge of −2, it has 3 S at 2.59 to 2.92 Å, 1 Sn at 3.00 Å and 1 Mg at 3.13 Å, where S had 1 Sn at 2.40 Å and 3 Mg at 2.62 to 2.74 Å (of which 2 Mg are now 3.37 to 3.59 Å away), and lies 0.9 Å off the site, and one Mg atom has moved 1.6 Å away from the defect's site. At a charge of 0, it has 4 S at 2.61 to 2.94 Å, where S had 1 Sn at 2.40 Å and 3 Mg at 2.62 to 2.74 Å (of which 3 Mg are now 3.31 to 3.43 Å away and 1 Sn is now 3.38 Å away), and lies 1.5 Å off the site, and one Mg atom has moved 1.3 Å away from the defect's site. At a charge of +2, it has 3 S at 2.57 to 2.80 Å, where S had 1 Sn at 2.40 Å and 3 Mg at 2.62 to 2.74 Å (of which 3 Mg are now 3.48 to 3.63 Å away and 1 Sn is now 3.46 Å away), and lies 1.6 Å off the site, and one Mg atom has moved 1.4 Å away from the defect's site. At a charge of +3, with one unpaired electron and 33% of the atoms' spin on one Sn, it has 3 S at 2.52 to 2.65 Å, where S had 1 Sn at 2.40 Å and 3 Mg at 2.62 to 2.74 Å (of which 3 Mg are now 3.37 to 3.87 Å away and 1 Sn is now 3.46 Å away), and lies 1.6 Å off the site, and one Mg atom has moved 2.0 Å away from the defect's site. At a charge of +1 the defect has the localised electron. 32% of its orbital is on one Sn, with 47% in all on four S and 7% on another Sn, up to 4.7 Å away. The first Sn's 4 bonds to S, of 2.39 to 2.47 Å, lengthen by between 0.08 and 0.22 Å.", "At a charge of +4 it or the atoms near it can rearrange, but the best such structure that was found misses being stable by 0.02 eV where it comes nearest: it has 3 S at 2.64 to 2.69 Å, where S had 1 Sn at 2.40 Å and 3 Mg at 2.62 to 2.74 Å (of which 3 Mg are now 3.46 to 3.81 Å away and 1 Sn is now 4.81 Å away), and lies 1.7 Å off the site, and one Mg atom has moved 1.7 Å away from the defect's site.", "These energies put the crystal 10 meV per atom above its competing phases of other formulas, which is within the functional's error, so it is taken as level with them, which narrows the chemical potentials' range or fixes them.", "The following capture's numbers are only for information, and aren't settled, since the energy of one of its two charges isn't. At a charge of +1 the defect can capture a hole from the valence-band top, which frees 1.63 eV. The atoms then move, by 3.6 amu^½ Å in mass-weighted distance, and give 0.69 eV to phonons, so the emission peaks at 0.95 eV. Of that relaxation, 0.16 eV is the correction for the cell's size, mostly for the ions' polarisation beyond it. The motion and its forces are only those within the cell. By the forces that set off that motion, the phonons' mean energy is 28 meV, and so the Huang–Rhys factor is 25. That makes the band 0.33 eV wide at half its height in the cold, and 0.46 eV at 300 K. The two states' parabolas cross 0.33 eV up, which is the classical barrier to capture without light. Any error in HSE06's gap passes into these energies.", "At a charge of +1 the electron is loosely trapped. In our tests such ones came out up to 1.1 eV deeper than in HSE06, so that charge's energy and levels aren't settled. At a charge of −2, but for the move of the conduction-band bottom to HSE06's, electrons are bound hardly more deeply than in the perfect crystal, if at all, and may lie on the host. So that charge isn't counted. That charge may be the lowest in mid-gap, so the energy there isn't settled. Whether a charge more negative than 0 is stable isn't known, since that turns on an energy that this method can't give.", "These numbers aren't settled, and are only for information. The charges that came out stable are +3, +2, +1, 0 and −2. With the Fermi level at the valence-band top, the formation energy came out at 1.01 eV at a charge of +1, 6.37 eV at −1 and 8.92 eV at −2. A localised carrier's energy is from an orbital of the distorted cell without it, and moves with its band edge from r²SCAN to HSE06. Counted from the valence-band top, the runs put the level (+2/+1) at 1.63 eV, the level (+1/0) at 2.51 eV and the level (0/−2) at 2.70 eV. In mid-gap the formation energy came out at 2.62 eV.", "With the Fermi level less than 0.46 eV above the valence-band top its energy is below zero, so it would form until it had pushed the Fermi level back.", "The size correction reaches 2.9 eV, so the energy at a charge of +4 and +3 is less sure. Only the nearest neighbours are listed, so longer bonds may be left out. HSE06 often makes so wide a gap too narrow, by a few tenths of an eV or, in the widest, by over 2 eV, so levels may lie further from one edge or both than is given, and one just inside the true gap may be missed. The edges' error also passes into the formation energies of charged states, and of those with a shallow or localised carrier."], "on_the_method": {"known_error": "This sort of defect wasn't checked systematically, but donors' levels deeper than 0.1 eV were 0.4 eV from measured ones on average, and anion vacancies' 0.6 eV; formation energies were 0.5 eV off for Schottky and Frenkel pairs, nearly all in halides, and a like calculation of neutral oxygen vacancies was 0.8 eV off."}}, "run_times": {"this_property": ["Our DFT code, r²SCAN single point (28 atoms, 18 k-points): 11 s on 4 vCPUs (AMD EPYC).", "Our DFT code, HSE06 single point (28 atoms, 18 k-points): 98 s on 32 vCPUs (Intel Xeon).", "Our DFT code, r²SCAN single point with band energies (28 atoms, 32 k-points, bands at 4 k-points): 16 s on 4 vCPUs (AMD EPYC).", "Our DFT code, r²SCAN DFPT Γ-point phonons, permittivity and Born charges with their ground state (28 atoms, 24 k-points, further k-points of its own for the field's response): 2.8 min on 16 vCPUs (AMD EPYC).", "pydefect, finite-size charge corrections, 29 runs: 2 to 3 s each on 4 vCPUs, summing to 59 s.", "Its runs, timed or not, include those on the perfect crystal, and any on an element, but not those behind its hull of competing phases."]}}